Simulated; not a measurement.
{"formula": "AgSbOS", "space_group": "Pbcm", "property": "orbital make-up of the electronic states", "method": {"name": "r²SCAN, with Löwdin's projections of the states", "program": "our DFT code", "known_error": "In our tests on 61 crystals, our DFT code and VASP agreed within 0.05 eV on a centre and 1 point on a share nine times in ten, but another choice of orbitals often changes a share by 10 to 60% of itself, and typically moves a centre by 0.1 eV, or by 0.3 for an early metal's d and 0.7 for a metal's p."}, "notes": ["Our DFT code projects the states on free atoms' orbitals, made orthogonal by Löwdin's method, and our own script averages over energy, so counts and shares are approximate.", "A shell's centre is the mean energy of the middle 80% of its filled states, over all its element's atoms, and its marks are the means around their 10% and 90% points. Its count includes its share of the bonds, so a formally empty shell has one too.", "What a shell has below the lowest energy that is counted, as in the 2s bands of N, O and F, is left out, so its count can be short.", "Energies are from the valence-band top, and states are counted down to −12 eV, or −17 for Sb 5s. A shell may have gaps between its marks, so its centre is a mean and needn't be a level. Weight in a distant band can pull a mark far out, and the centre too.", "The shares of the highest filled and the lowest empty state are means over any states that are degenerate with them. Those within 0.3 eV can differ, since a flatter band nearby can outweigh that state.", "The rest of the states lies in shells that aren't named, such as most elements' outer s, or in no orbital, as between the atoms. Most metals' empty p shells aren't projected on, so their neighbours' counts and shares take in part of that weight.", "These states are calculated without spin–orbit coupling, which would split Sb 5p.", "The remaining notes are on the crystal's structure and ground state.", "r²SCAN puts Cu's and Ag's filled d levels too high, so such a compound's gap is typically 0.6 to 1.1 eV too narrow, and can close."], "values": {"filled_shells": {"Ag 4d": {"electrons_per_atom": 9.8, "centre_eV": -3.8, "lower_mark_eV": -5.0, "upper_mark_eV": -2.1}, "Sb 5s": {"electrons_per_atom": 1.7, "centre_eV": -7.53, "lower_mark_eV": -11.0, "upper_mark_eV": -1.5}, "Sb 5p": {"electrons_per_atom": 1.6, "centre_eV": -4.44, "lower_mark_eV": -6.7, "upper_mark_eV": -1.5}, "O 2p": {"electrons_per_atom": 5.0, "centre_eV": -4.71, "lower_mark_eV": -8.5, "upper_mark_eV": -2.4}, "S 3p": {"electrons_per_atom": 4.8, "centre_eV": -2.6, "lower_mark_eV": -5.5, "upper_mark_eV": -0.4}}, "shares_within_0.3_eV_of_the_valence_band_top_percent": {"S 3p": 69, "Ag 4d": 18, "O 2p": 3, "Sb 5s": 3, "Sb 5p": 3, "the rest": 4}, "shares_within_0.3_eV_of_the_conduction_band_bottom_percent": {"Sb 5p": 45, "S 3p": 10, "O 2p": 4, "Ag 4d": 3, "Sb 5s": 1, "the rest": 37}, "shares_of_the_highest_filled_state_percent": {"S 3p": 72, "Ag 4d": 17, "Sb 5s": 4, "O 2p": 3, "Sb 5p": 2, "the rest": 2}, "shares_of_the_lowest_empty_state_percent": {"Sb 5p": 66, "O 2p": 3, "S 3p": 3, "Ag 4d": 1, "the rest": 27}}, "structure": {"cell": {"a": 9.88, "b": 5.742, "c": 10.704}, "sites": [["Ag", "8e", 0.0287, 0.1197, 0.1164], ["Sb", "4c", 0.4006, 0.25, 0], ["Sb", "4d", 0.3355, 0.818, 0.25], ["O", "8e", 0.4686, 0.5618, 0.6123], ["S", "4c", 0.8254, 0.25, 0], ["S", "4d", 0.2293, 0.2035, 0.25]], "relaxed_in": "r²SCAN", "starting_structure": "a calculated one from the Open Quantum Materials Database"}, "ground_state": {"method": "r²SCAN", "program": "our DFT code", "energy_above_hull_meV_per_atom": 47, "magnetic_order": "none"}, "run_times": {"this_property": ["Our DFT code, r²SCAN single point with density of states (32 atoms, 45 k-points, 360-point k-mesh for the density of states): 80 s on 16 vCPUs (AMD EPYC)."]}}